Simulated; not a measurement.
{"formula": "Ba2Mg2Al15", "space_group": "R-3m", "property": "plasma frequency and Fermi velocity", "method": {"name": "r²SCAN", "program": "The DFT code and BoltzTraP2 26.3.1", "known_error": "In our tests on 28 metals, its plasma frequencies missed the measured ones by 13% in the median and were mostly too high, most of all in the magnets Fe and FeSn, at 1.7 and 2.6 times the measured."}, "notes": ["BoltzTraP2 interpolated the bands from 3488 irreducible k-points. The sums over the Fermi surface are at 300 K, without spin–orbit coupling. The plasma frequency is Drude's, unscreened. All electrons are taken to have one mean free path λ, which isn't calculated. Correlations that make electrons heavier are left out."], "values": {"plasma_frequency_eV": 4.59, "rms_fermi_velocity_1e5_m_per_s": 6.27, "resistivity_times_mean_free_path_1e-16_ohm_m2": 16.1, "lowest_plasma_frequency_eV": 4.33, "highest_plasma_frequency_eV": 5.06, "resistivity_times_mean_free_path_along_best_axis_1e-16_ohm_m2": 13.9, "resistivity_times_mean_free_path_along_worst_axis_1e-16_ohm_m2": 17.5}, "structure": {"cell": {"a": 9.65, "c": 14.173}, "sites": [["Ba", "6c", 0, 0, 0.344], ["Mg", "6c", 0, 0, 0.1016], ["Al", "9d", 0.5, 0, 0.5], ["Al", "18f", 0.2851, 0, 0], ["Al", "18h", 0.1661, 0.8339, 0.4874]], "relaxed_in": "r²SCAN", "starting_structure": "a calculated one from the Alexandria database"}, "ground_state": {"method": "r²SCAN", "program": "dft", "energy_above_hull_meV_per_atom": 29, "magnetic_order": "none"}, "notes_on_the_results": {"notes": ["The plasma frequency is 4.33 eV in the ab plane and 5.06 along c, with a root mean square of 4.59. On their own k-mesh, these sums have 0.41 states per eV and atom at the Fermi level.", "The resistivity times λ is 17.5 × 10⁻¹⁶ Ω m² in the ab plane and 13.9 along c, with a harmonic mean of 16.1."]}, "run_times": {"this_property": ["r²SCAN single point with band energies, 13 runs (19 atoms, 112 k-points): from 8 s (bands at 31 k-points) to 80 s (bands at 1,248 k-points) on 16 vCPUs, summing to 7.7 min.", "BoltzTraP2, band interpolation and Boltzmann transport, 5 runs (19 atoms): from 3 s (7 bands, 31 irreducible k-points) to 14 s (8 bands, 1,248 irreducible k-points) on 4 vCPUs (AMD EPYC), summing to 31 s.", "BoltzTraP2, band interpolation and Boltzmann transport (19 atoms, 8 bands, 3,488 irreducible k-points): 49 s on 32 vCPUs (Intel Xeon).", "Together these used 2.5 vCPU-hours."]}}